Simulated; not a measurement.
{"formula": "Sr3P4O13", "space_group": "P-1", "property": "Bader charges", "method": {"name": "r²SCAN, with Bader's analysis of the density", "program": "our DFT code", "known_error": "In our tests on over 100 crystals, our DFT code's and VASP's mean charges of an element differed by 0.01 e in the median, and by about 0.3 e at most, in perchlorates, where our DFT code's match a calculation with all the electrons."}, "notes": ["Sites are numbered by element in the order of the structure's list, and are given only where an element's atoms differ by 0.05 e or more.", "A Bader charge is not an oxidation state: in a salt it's usually smaller, and in an alloy it also counts how the atoms share the space.", "Our own script averages the atoms' charges, and gives any maximum of the density on a bond between two like atoms of a non-metal or metalloid to those atoms.", "The remaining notes are on the crystal's structure and ground state.", "The gap in r²SCAN is typically 20 to 30% too narrow, by our tests."], "structure": {"cell": {"a": 7.285, "b": 7.732, "c": 10.184, "alpha": 102.32, "beta": 103.46, "gamma": 94.49}, "sites": [["Sr", "2i", 0.2074, 0.2173, 0.1374], ["Sr", "2i", 0.2528, 0.0223, 0.7591], ["Sr", "2i", 0.2852, 0.7703, 0.376], ["P", "2i", 0.1365, 0.4612, 0.86], ["P", "2i", 0.1698, 0.1914, 0.4884], ["P", "2i", 0.3249, 0.8111, 0.0241], ["P", "2i", 0.361, 0.538, 0.6545], ["O", "2i", 0.0273, 0.1799, 0.5737], ["O", "2i", 0.0442, 0.4864, 0.2141], ["O", "2i", 0.095, 0.129, 0.3325], ["O", "2i", 0.1248, 0.2821, 0.8936], ["O", "2i", 0.1635, 0.9003, 0.9521], ["O", "2i", 0.2349, 0.6027, 1.002], ["O", "2i", 0.2395, 0.4049, 0.5157], ["O", "2i", 0.2935, 0.4669, 0.7743], ["O", "2i", 0.3163, 0.7202, 0.6418], ["O", "2i", 0.3464, 0.1065, 0.5433], ["O", "2i", 0.3772, 0.8851, 0.181], ["O", "2i", 0.4332, 0.4865, 0.3181], ["O", "2i", 0.4948, 0.808, 0.9633]], "relaxed_in": "r²SCAN", "starting_structure": "a measured one from the Crystallography Open Database"}, "values": {"mean_charges_e": {"Sr": 1.72, "P": 3.87, "O": -1.59}, "charges_of_unlike_sites_e": {"O1": -1.58, "O2": -1.56, "O3": -1.58, "O4": -1.57, "O5": -1.58, "O6": -1.61, "O7": -1.61, "O8": -1.63, "O9": -1.57, "O10": -1.59, "O11": -1.59, "O12": -1.56, "O13": -1.58}, "mean_basin_volumes_Å3": {"Sr": 17.1, "P": 2.8, "O": 16.0}}, "ground_state": {"method": "r²SCAN", "program": "our DFT code", "energy_above_hull_meV_per_atom": 0, "magnetic_order": "none"}, "run_times": {"this_property": ["Our DFT code, r²SCAN single point with Bader charges (40 atoms, 96 k-points): 40 s on 16 vCPUs (AMD EPYC)."]}}